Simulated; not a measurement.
{"formula": "GaAlP2", "space_group": "I-42d", "property": "Seebeck coefficient against doping and temperature", "of": {"carriers": "holes"}, "method": {"name": "Boltzmann equation at a constant relaxation time, on HSE06's bands with spin–orbit coupling, as our own script fitted them to its levels and r²SCAN's", "program": "The DFT code and BoltzTraP2 26.3.1"}, "notes": ["BoltzTraP2 interpolated the bands from 323 k-points that symmetry leaves distinct, and misses further points near the edges by about 2 meV.", "Each mass is that of one parabolic band with as many holes and the same conductivity or Seebeck coefficient.", "The values without an axis are for grains of all orientations side by side.", "While one sign of carrier conducts, the coefficient depends on how the relaxation time changes with energy, and not on its length. The second set of values has scattering in proportion to the density of states, which in doped crystals missed measurements by more, nearly always falling short, and sometimes had the wrong sign.", "The highest power factor is sought among the dopings of 10¹⁷ to 10²¹ per cm³ that give the coefficient the carriers' own sign, and leave the Fermi level within 0.5 eV of the gap.", "Doping only moves the Fermi level in the static crystal's bands, which is crude at 10²¹ per cm³. Phonon drag and polarons are left out, and whether the crystal can be so doped or so heated isn't calculated.", "The remaining notes are on the crystal's structure and ground state.", "The gap in r²SCAN is typically 20 to 30% too narrow, by our tests."], "caution": "Some of these results are doubtful; see the notes after them.", "values": {"net_doping_per_cm3": [1e+18, 1e+19, 1e+20, 1e+21], "seebeck_coefficient_microvolt_per_K": {"300 K": [544, 349, 175, 50], "600 K": [650, 453, 260, 96], "900 K": [705, 507, 311, 133]}, "seebeck_coefficient_with_scattering_by_density_of_states_microvolt_per_K": {"300 K": [457, 266, 116, 32], "600 K": [581, 384, 202, 64], "900 K": [644, 447, 255, 93]}, "seebeck_coefficient_by_axis_microvolt_per_K": {"a": {"300 K": [544, 349, 176, 50], "600 K": [650, 453, 260, 96], "900 K": [705, 507, 311, 134]}, "c": {"300 K": [545, 350, 174, 50], "600 K": [650, 452, 260, 95], "900 K": [704, 506, 311, 133]}}, "conductivity_over_relaxation_time_1e18_per_ohm_m_s": {"300 K": [0.049, 0.49, 4.9, 51], "600 K": [0.049, 0.49, 5.0, 50], "900 K": [0.049, 0.49, 4.9, 49]}, "conductivity_over_relaxation_time_by_axis_1e18_per_ohm_m_s": {"a": {"300 K": [0.049, 0.49, 4.9, 50], "600 K": [0.049, 0.49, 4.9, 49], "900 K": [0.049, 0.49, 4.9, 49]}, "c": {"300 K": [0.049, 0.49, 4.9, 51], "600 K": [0.05, 0.5, 5.0, 50], "900 K": [0.049, 0.49, 4.9, 49]}}, "fermi_level_below_the_valence_band_top_eV": {"300 K": [-0.09, -0.03, 0.05, 0.23], "600 K": [-0.24, -0.12, 0.01, 0.22], "900 K": [-0.42, -0.24, -0.05, 0.2]}, "conductivity_mass_in_electron_masses": {"300 K": [0.58, 0.58, 0.58, 0.56], "600 K": [0.57, 0.57, 0.57, 0.57], "900 K": [0.57, 0.57, 0.57, 0.58]}, "seebeck_mass_in_electron_masses": {"300 K": [1.5, 1.5, 1.7, 1.7], "600 K": [1.7, 1.7, 1.7, 1.7], "900 K": [1.7, 1.7, 1.7, 1.7]}, "highest_power_factor_over_relaxation_time_1e10_W_per_m_K2_s": {"300 K": 18, "600 K": 48, "900 K": 86}, "doping_at_that_power_factor_per_cm3": {"300 K": 3e+20, "600 K": 5e+20, "900 K": 1e+21}, "seebeck_coefficient_at_that_power_factor_microvolt_per_K": {"300 K": 108, "600 K": 136, "900 K": 136}, "gap_of_these_bands_eV": 2.26}, "structure": {"cell": {"a": 5.465, "c": 10.935}, "sites": [["Ga", "4a", 0, 0, 0], ["Al", "4b", 0, 0, 0.5], ["P", "8d", 0.2496, 0.25, 0.125]], "relaxed_in": "r²SCAN", "starting_structure": "a calculated one from the Alexandria database"}, "ground_state": {"method": "r²SCAN", "program": "dft", "energy_above_hull_meV_per_atom": 4, "magnetic_order": "none"}, "notes_on_the_results": {"notes": ["The bands are r²SCAN's, corrected by a fit to HSE06's own levels at 56 k-points. Near the edges the fit misses a point that is left out of it by about 3 meV, on average.", "The bands have a gap of 2.26 eV, against a gap of 1.89 eV in r²SCAN with spin–orbit coupling.", "Within 0.3 eV of their top, the valence bands have maxima at Γ (one valley, shared by 2 bands) and at Γ (one valley, 0.08 eV lower)."], "on_the_method": {"known_error": "In our only tests with gaps over 1 eV in r²SCAN, on three oxides and TiCoSb, whose gaps reach 2.2 eV, it fell short of all 14 measured coefficients, typically by a third."}}, "run_times": {"this_property": ["r²SCAN+SOC single point with band energies, 4 runs (8 atoms, 75 k-points): from 7 s (bands at 30 k-points) to 32 s (bands at 199 k-points) on 16 vCPUs, summing to 77 s.", "r²SCAN+SOC single point with band energies, 2 runs (8 atoms, 75 k-points): 11 s (bands at 1 k-point) and 13 s (bands at 8 k-points) on 4 vCPUs (AMD EPYC).", "Gaussian-process model of a hybrid's correction to the bands, 3 runs: 1 to 2 s each on 4 vCPUs (Intel Xeon), summing to 5 s.", "HSE06+SOC single point with band energies, 2 runs (8 atoms, 32 k-points, light settings): 95 s (bands at 20 k-points) and 2.7 min (bands at 28 k-points) on 16 vCPUs.", "BoltzTraP2, band interpolation and Boltzmann transport (8 atoms, 18 bands, 323 irreducible k-points): 13 s on 4 vCPUs (Intel Xeon).", "BoltzTraP2, band interpolation and search for valleys (8 atoms, 18 bands, 323 irreducible k-points): 11 s on 4 vCPUs (Intel Xeon).", "Together these used 93 vCPU-minutes."]}}